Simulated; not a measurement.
{"formula": "Ag2B2SeS3", "space_group": "C2", "property": "point defect", "of": {"defect": "N on Se's site"}, "method": {"name": "HSE06 supercell at one k-point, with the atoms held where r²SCAN left them after a search in PBEsol, and corrected for its size", "program": "VASP 6.6.1, with our DFT code for the band gap and the permittivities, and pydefect 0.10.1 for the correction"}, "notes": ["Charges from +1 to −1 were calculated, in a supercell of 48 atoms whose images lie 9.8 Å apart. There, at one mean-value k-point, away from Γ, VASP relaxed eight defect structures with PBEsol, and then, with r²SCAN, the best at each charge that the defect held. A relaxation stops, often at its first step in the second functional, once it is predicted to gain under 4 meV more in the first or 8 meV in the second, and that gain is counted. One that runs out of steps may have up to 50 meV left. The size correction (after Kumagai and Oba) uses a static permittivity of 9.3 to 10.5 by axis.", "Only the nearest neighbours are listed, so longer bonds may be left out.", "The remaining notes are on the crystal's structure and ground state.", "r²SCAN puts Cu's and Ag's filled d levels too high, so such a compound's gap is typically 0.6 to 1.1 eV too narrow, and can close."], "caution": "Some of these results are doubtful; see the notes after them.", "values": {"host_band_gap_eV": 2.75, "stable_charges": [0, -1], "transition_levels": [{"charges": "0/-1", "above_valence_band_eV": null, "below_conduction_band_eV": null}]}, "structure": {"cell": {"a": 10.075, "b": 5.472, "c": 5.699, "beta": 121.21}, "sites": [["Ag", "4c", 0.1391, 0, 0.8991], ["B", "4c", 0.1289, 0.463, 0.3893], ["Se", "2a", 0, 0.6348, 0], ["S", "2b", 0, 0.296, 0.5], ["S", "4c", 0.2593, 0.2235, 0.3529]], "relaxed_in": "r²SCAN", "starting_structure": "a guess, made by putting other elements into a known structure and scaling its cell"}, "ground_state": {"method": "r²SCAN", "program": "our DFT code", "energy_above_hull_meV_per_atom": 83, "magnetic_order": "none"}, "notes_on_the_results": {"notes": ["VASP then ran HSE06 on two of the defect's structures and on the perfect cell, with the atoms held. Those are the states that were stable in r²SCAN or might become so, and the hybrid hasn't tested any other charge. The valence-band top is the perfect cell's highest level, moved by r²SCAN's step from its k-point to the true top, and the gap of 2.7 eV is HSE06's by our DFT code.", "A carrier is widely spread in the hybrid. In so small a cell its exchange with itself and the size correction then make its level too deep, so that isn't settled. In our tests such acceptors came out 0.15 to 0.35 eV deeper than measured.", "As the Fermi level rises through the gap, the defect's charge goes from 0 to −1. (0/−1) isn't settled, and came out 0.28 eV above the valence-band top and 2.46 eV below the conduction-band bottom. No positive state was found to be stable in the gap.", "Counting from the valence-band top, the study from r²SCAN's energies, in the same gap, has (0/−1) shallow, about 0.18 eV from the valence-band top by a hydrogen-like model.", "At a charge of −1, it has 2 B at 1.44 Å and 2 Ag at 2.49 Å, where Se had 2 B at 2.12 Å and 2 Ag at 2.67 Å, and lies 0.4 Å off the site. At a charge of 0, with one unpaired electron and 46% of the atoms' spin on two S, one Se and two Ag, it has 2 B at 1.43 Å and 2 Ag at 2.47 Å, where Se had 2 B at 2.12 Å and 2 Ag at 2.67 Å, and lies 0.3 Å off the site.", "At a charge of 0 a carrier has a wide orbital, which in so small a cell gains up to 0.16 eV too much by exchange with itself, so it may be bound that much less.", "HSE06 often makes so wide a gap too narrow, by a few tenths of an eV or, in the widest, by over 2 eV, so levels may lie further from one edge or both than is given, and one just inside the true gap may be missed."], "on_the_method": {"known_error": "Only two deep acceptors' levels were checked, which were 0.06 and 0.13 eV deeper than measured."}}, "run_times": {"this_property": ["Our DFT code, r²SCAN single point (8 atoms, 72 k-points): 8 s on 4 vCPUs (Intel Xeon).", "Our DFT code, HSE06 single point with band energies (8 atoms, 75 k-points, bands at 6 k-points): 50 s on 16 vCPUs (Intel Xeon).", "Our DFT code, r²SCAN single point with band energies (8 atoms, 135 k-points, bands at 4 k-points): 12 s on 4 vCPUs (Intel Xeon).", "Our DFT code, r²SCAN DFPT Γ-point phonons, permittivity and Born charges with their ground state (8 atoms, 120 k-points, further k-points of its own for the field's response): 37 s on 16 vCPUs (AMD EPYC).", "pydefect, finite-size charge corrections, 8 runs: 2 to 3 s each on 4 vCPUs, summing to 17 s.", "Its runs, timed or not, include those on the perfect crystal, and the semilocal search for the defect's structures."]}}